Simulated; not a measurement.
{"formula": "TiTaMn2Ir2Al2", "space_group": "P-4m2", "property": "electric field gradients and quadrupole couplings", "method": {"name": "r²SCAN", "program": "dft", "known_error": "These runs use the DFT code's usual PAW data, as the ground state did."}, "notes": ["The gradients are for atoms at rest. Vzz is the tensor's principal value of largest size. A coupling is the size of eQVzz/h, for the isotope's tabulated quadrupole moment Q (Stone, IAEA, INDC(NDS)-0833, 2021). A site's number counts its element's sites in the structure's order.", "Spin–orbit coupling is left out, which can move the gradients at and beside Ta and Ir. In our tests it moved some heavy elements' by next to nothing, and Bi's in Bi₂Se₃ by over half.", "The remaining notes are on the crystal's structure and ground state.", "r²SCAN can give a metal moments that are too large, or that the real one lacks, and can choose the wrong order."], "caution": "Some of these results are doubtful; see the notes after them.", "values": {"sites": {"Ti": {"Vzz_1e21_V_per_m2": -1.32, "asymmetry": 0.62, "isotope": "49Ti", "quadrupole_coupling_size_MHz": 7.89, "highest_NQR_line_MHz": 1.62}, "Ta": {"Vzz_1e21_V_per_m2": 1.44, "asymmetry": 0.65, "isotope": "181Ta", "quadrupole_coupling_size_MHz": 110, "highest_NQR_line_MHz": 22.6}, "Mn": {"Vzz_1e21_V_per_m2": -5.36, "asymmetry": 0.81, "isotope": "55Mn", "quadrupole_coupling_size_MHz": 42.8, "highest_NQR_line_MHz": 11.7}, "Ir": {"Vzz_1e21_V_per_m2": 3.51, "asymmetry": 0.21, "isotope": "191Ir", "quadrupole_coupling_size_MHz": 69.3, "highest_NQR_line_MHz": 34.9}, "Al1": {"Vzz_1e21_V_per_m2": -0.13, "asymmetry": 0.5, "isotope": "27Al", "quadrupole_coupling_size_MHz": 0.471, "highest_NQR_line_MHz": 0.135}, "Al2": {"Vzz_1e21_V_per_m2": 0.23, "asymmetry": 0.0, "isotope": "27Al", "quadrupole_coupling_size_MHz": 0.8, "highest_NQR_line_MHz": 0.24}}}, "structure": {"cell": {"a": 4.285, "c": 6.013}, "sites": [["Ti", "1a", 0, 0, 0], ["Ta", "1c", 0.5, 0.5, 0.5], ["Mn", "2g", 0, 0.5, 0.2481], ["Ir", "2g", 0, 0.5, 0.7537], ["Al", "1b", 0.5, 0.5, 0], ["Al", "1d", 0, 0, 0.5]], "relaxed_in": "r²SCAN", "starting_structure": "a calculated one from the Open Quantum Materials Database"}, "ground_state": {"method": "r²SCAN", "program": "dft", "energy_above_hull_meV_per_atom": 21, "magnetic_order": "ferromagnetic"}, "notes_on_the_results": {"notes": ["By Löwdin's projections in the DFT code, Ir's d orbitals hold 8.01 electrons, and dxy + dx²−y² − (dxz + dyz)/2 − dz² is −0.03, with z along the axis of Vzz. These counts move charge from anions to cations, so they compare only between sites with like neighbours, and to about 0.03 electron. A positive imbalance makes Vzz more positive, but uneven p orbitals, which aren't counted, often outweigh it.", "The gradient at Ir is less sure than the known error says.", "At Ti, Ta, Mn, Al1 and Al2, a coarser mesh of k-points may change the gradient by up to a quarter, or by 0.04 × 10²¹ V/m² where it is small.", "The gradients are those of the magnetic state, whose order, uneven filling of the orbitals or slight distortion can give a site a gradient or an asymmetry that the structure's symmetry forbids. Where it makes a site's atoms differ, the largest is given. Vzz runs from +3.27 to +3.51 at Ir, from −1.32 to +0.72 at Ti, from −5.36 to −0.66 at Mn and from −0.03 to +0.23 at Al2. An NQR line leaves out the hyperfine field of that order, which would split it.", "Where the asymmetry is near 1, Vzz's sign and axis say little.", "The remaining notes are on the crystal's structure and ground state.", "In its magnetic order, a distortion shifts atoms by up to 0.05 Å, which is averaged out in the structure that is given."]}, "run_times": {"this_property": ["r²SCAN single point with electric field gradients (32 atoms, 6×6×6 k-mesh, spin-polarised): 3.4 min on 16 vCPUs (Intel Xeon).", "r²SCAN single point with electric field gradients on a coarser k-mesh as a check (32 atoms, 5×5×5 k-mesh, spin-polarised): 8.3 min on 4 vCPUs (Intel Xeon).", "r²SCAN single point (32 atoms, 192 k-points, spin-polarised): 4.4 min on 16 vCPUs (AMD EPYC).", "Together these used 2.6 vCPU-hours."]}}